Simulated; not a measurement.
{"formula": "MgAg", "space_group": "Pm-3m", "property": "relaxed structure and formation energy", "method": {"name": "r²SCAN", "program": "dft", "known_error": "On alloys and other crystals with few anions or none in our tests, it missed measured formation enthalpies by 0.05 eV per atom and volumes by 1.5% on average."}, "notes": ["A learned potential took the relaxation's first steps, and DFT finished it. No distortion of lower symmetry was looked for, except any that an order of spins or orbitals brings, so the crystal may be unstable against one.", "The hull is built from a list of measured and predicted phases of these elements, in the same method. Most of those were relaxed by a learned potential and then loosely by DFT, which in a few left the potential's cell as it was.", "In our tests the cohesive energies of 22 transition metals missed by 0.4 eV per atom on average, and a compound carries its elements' errors in proportion.", "The states at the Fermi level are averaged over about 0.1 eV.", "The formation energy is relative to hcp Mg and fcc Ag."], "values": {"formation_energy_eV_per_atom": -0.211, "energy_above_hull_meV_per_atom": 0, "cohesive_energy_eV_per_atom": 2.5, "band_gap_eV": 0.0, "states_at_fermi_level_per_eV_per_atom": 0.27, "unenhanced_sommerfeld_coefficient_mJ_per_K2_per_mol_of_atoms": 0.64, "density_g_per_cm3": 6.09, "volume_Å3_per_atom": 18.03, "magnetic_order": "none", "dimensions_of_bonding": 3, "is_polar": false, "nearest_neighbours_Å": {"Mg–Ag": 2.86}, "neighbours": {"Mg": "8 Ag at 2.86 Å and 6 Mg at 3.30 Å", "Ag": "8 Mg at 2.86 Å and 6 Ag at 3.30 Å"}, "lowest_mixture_of_other_formulas": [{"formula": "Mg3Ag4", "space_group": "I4/mmm", "share_of_atoms": 0.5, "formation_energy_eV_per_atom": -0.179, "structure_is_from": "Alexandria"}, {"formula": "Mg4Ag3", "space_group": "I4/mmm", "share_of_atoms": 0.5, "formation_energy_eV_per_atom": -0.186, "structure_is_from": "Alexandria"}], "energy_above_that_mixture_meV_per_atom": -29}, "measured": ["Measured at an unlisted temperature: a = 3.311 Å (Matsuo et al., Scripta Metallurgica, 1978; COD 1509456). The relaxed volume is 0.6% smaller.", "The measured enthalpy of formation is −0.191 eV per atom, at 273 K, by solution calorimetry, taken here to be of the form with space group Pm-3m (quoted by Jena and Bever, 1968).", "The measured bulk modulus is 66.2 GPa, at 250 K, by ultrasonic pulse-echo, on a single crystal (Chang et al., Journal of Applied Physics, 1967).", "The measured melting point is 1093 K (quoted by Hagel and Westbrook, 1962).", "The measured elastic constants are C₁₁ = 83.8 GPa, C₁₂ = 56.4 GPa and C₄₄ = 47.5 GPa, at 300 K, by ultrasonic pulse-echo, on a single crystal (Chang et al., Journal of Applied Physics, 1967).", "A measured enthalpy of formation is usually for about 298 K, and from the elements in their standard states. It includes zero-point motion and the heat that the compound and its elements take up from 0 K, which a calculated formation energy leaves out.", "Measured: band gap 0 eV (metallic, no gap).", "Measured: density 6.089 g/cm³ (beta', single crystal, 150 K).", "Measured: density 6.033 g/cm³ (beta', single crystal, 300 K).", "Measured: density 6.111 g/cm³ (beta', single crystal, 77 K).", "Measured: formation enthalpy -37 kJ/mol.", "Measured: formation enthalpy -36.9 kJ/mol (273 K, tin solution calorimetry).", "Measured: formation enthalpy -36.9 kJ/mol, or -0.191 eV per atom (at 273 K, by solution calorimetry).", "Measured: volume 18.00 Å³/atom (diffraction).", "Measured: volume 17.64 Å³/atom (diffraction)."], "structure": {"cell": {"a": 3.304}, "sites": [["Mg", "1a", 0, 0, 0], ["Ag", "1b", 0.5, 0.5, 0.5]], "relaxed_in": "r²SCAN", "before_relaxation": {"source": "a measured one from the Crystallography Open Database", "space_group": "Pm-3m", "cell": {"a": 3.311}, "sites": [["Mg", "1a", 0, 0, 0], ["Ag", "1b", 0.5, 0.5, 0.5]]}}, "notes_on_the_results": {"notes": ["Another structure of this formula, one built by analogy with a form of BaAg, in space group P4/mmm, lies 2 meV per atom above the crystal, which counts as a tie, and has nearly the same volume.", "The relaxed crystal is itself among the listed phases, one from the Materials Project, and the Materials Project or the COD lists a sample in its space group.", "No lower state came from starting with parallel spins."]}, "run_times": {"relaxation_and_ground_state": ["The learned potential PET-MAD, first guess at the structure, which DFT may not use (2 atoms): 14 s on 4 vCPUs (Intel Xeon).", "r²SCAN single point, 4 runs (2 atoms): from 1 s (1,458 k-points, light settings) to 5 s (256 k-points, spin-polarised) on 4 vCPUs, summing to 13 s.", "r²SCAN relaxation, 2 runs (2 atoms, 4 steps): 6 s (2,916 k-points) and 8 s (5,488 k-points) on 4 vCPUs (AMD EPYC).", "r²SCAN single point with band energies (2 atoms, 1,372 k-points, bands at 204 k-points): 3 s on 4 vCPUs (Intel Xeon).", "Together these used 2.9 vCPU-minutes."]}}